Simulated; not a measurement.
{"formula": "Tl2AlF5", "space_group": "Cmcm", "property": "shifts of the vibrations at Γ with pressure", "method": {"name": "harmonic modes at Γ, from force constants by perturbation theory in r²SCAN, in cells with 2% less and more volume, with the shape and atoms relaxed", "program": "The DFT code, with our own scripts for the modes and their slopes", "known_error": "In our tests on 14 insulators without moments, half of 62 measured slopes, all under 10 cm⁻¹ per GPa, were met within 0.4, and nine in ten within 1.1."}, "notes": ["A Grüneisen parameter is −d ln ν/d ln V, and a slope is that times the frequency over the bulk modulus, both at zero pressure and 0 K.", "A line whose frequency is imaginary or zero is given no shift.", "Under 50 cm⁻¹ neither a Grüneisen parameter nor a slope counts as a value, since a small error in the forces can change them much.", "In our tests, two codes' Grüneisen parameters differed by up to 0.15 for lines above 170 cm⁻¹, and mostly by up to 0.4 for those from 90 to 150, and none under 90 was compared. For a line near 90 cm⁻¹ that pressure softens fast, they were −5.9 and −4.4.", "Polar modes are taken at their transverse frequencies.", "Wavevectors q are in the reciprocal axes of the conventional cell.", "The vibrations are calculated without spin–orbit coupling, which can shift them with such heavy atoms.", "The remaining notes are on the crystal's structure and ground state.", "Without spin–orbit coupling, the gap in r²SCAN of a halide of Tl or Pb is typically about 10% too narrow.", "With spin–orbit coupling a gap in r²SCAN is usually too narrow, so it needn't be nearer the real one than the gap without."], "caution": "Some of these results are doubtful; see the notes after them.", "values": {"highest_mode_slope_cm-1_per_GPa": 6.4, "highest_mode_gruneisen_parameter": 0.31, "least_gruneisen_parameter_of_modes_from_50_cm-1": null, "modes": [{"frequency_cm-1": 0, "symmetry": "B1g", "allowed_in": "Raman", "gruneisen_parameter": null, "slope_cm-1_per_GPa": null, "kinetic_energy_and_motion": "Tl 66%, F 34%"}, {"frequency_cm-1": 6, "symmetry": "Ag", "allowed_in": "Raman", "gruneisen_parameter": null, "slope_cm-1_per_GPa": null, "kinetic_energy_and_motion": "Tl 69%, F 31%"}, {"frequency_cm-1": 21, "symmetry": "Au", "allowed_in": "neither Raman nor infrared", "gruneisen_parameter": null, "slope_cm-1_per_GPa": null, "kinetic_energy_and_motion": "Tl 100%"}, {"frequency_cm-1": 34, "symmetry": "B1g", "allowed_in": "Raman", "gruneisen_parameter": null, "slope_cm-1_per_GPa": null, "kinetic_energy_and_motion": "Tl 61%, F 39%"}, {"frequency_cm-1": 35, "symmetry": "Ag", "allowed_in": "Raman", "gruneisen_parameter": null, "slope_cm-1_per_GPa": null, "kinetic_energy_and_motion": "Tl 60%, F 40%"}, {"frequency_cm-1": 45, "symmetry": "B3u", "allowed_in": "infrared", "gruneisen_parameter": null, "slope_cm-1_per_GPa": null, "kinetic_energy_and_motion": "Tl 89%"}, {"frequency_cm-1": 45, "symmetry": "B2u", "allowed_in": "infrared", "gruneisen_parameter": null, "slope_cm-1_per_GPa": null, "kinetic_energy_and_motion": "Tl 89%"}, {"frequency_cm-1": 46, "symmetry": "B1u", "allowed_in": "infrared", "gruneisen_parameter": null, "slope_cm-1_per_GPa": null, "kinetic_energy_and_motion": "F 63%, Tl 23%"}, {"frequency_cm-1": 51, "symmetry": "B1g", "allowed_in": "Raman", "gruneisen_parameter": 3.0, "slope_cm-1_per_GPa": 5.1, "kinetic_energy_and_motion": "Tl 73%, F 27%"}, {"frequency_cm-1": 52, "symmetry": "Ag", "allowed_in": "Raman", "gruneisen_parameter": null, "slope_cm-1_per_GPa": null, "kinetic_energy_and_motion": "Tl 71%, F 29%"}, {"frequency_cm-1": 58, "symmetry": "B2g", "allowed_in": "Raman", "gruneisen_parameter": 1.5, "slope_cm-1_per_GPa": 3.0, "kinetic_energy_and_motion": "Tl 100%"}, {"frequency_cm-1": 78, "symmetry": "B3g", "allowed_in": "Raman", "gruneisen_parameter": 1.6, "slope_cm-1_per_GPa": 4.4, "kinetic_energy_and_motion": "Tl 100%"}, {"frequency_cm-1": 78, "symmetry": "B2u", "allowed_in": "infrared", "gruneisen_parameter": 4.4, "slope_cm-1_per_GPa": 11.7, "kinetic_energy_and_motion": "F 56%, Tl 34%"}, {"frequency_cm-1": 79, "symmetry": "B3u", "allowed_in": "infrared", "gruneisen_parameter": 3.9, "slope_cm-1_per_GPa": 10.3, "kinetic_energy_and_motion": "F 56%, Tl 34%"}, {"frequency_cm-1": 97, "symmetry": "B2g", "allowed_in": "Raman", "gruneisen_parameter": 4.3, "slope_cm-1_per_GPa": 14.0, "kinetic_energy_and_motion": "F 100%"}, {"frequency_cm-1": 108, "symmetry": "B1g", "allowed_in": "Raman", "gruneisen_parameter": 3.9, "slope_cm-1_per_GPa": 14.2, "kinetic_energy_and_motion": "F 100%"}, {"frequency_cm-1": 142, "symmetry": "B1u", "allowed_in": "infrared", "gruneisen_parameter": 1.4, "slope_cm-1_per_GPa": 6.9, "kinetic_energy_and_motion": "F 82%, Al 18%"}, {"frequency_cm-1": 142, "symmetry": "Au", "allowed_in": "neither Raman nor infrared", "gruneisen_parameter": 1.3, "slope_cm-1_per_GPa": 6.3, "kinetic_energy_and_motion": "F 82%, Al 18%"}, {"frequency_cm-1": 185, "symmetry": "B1u", "allowed_in": "infrared", "gruneisen_parameter": 0.81, "slope_cm-1_per_GPa": 5.1, "kinetic_energy_and_motion": "F 100%"}, {"frequency_cm-1": 200, "symmetry": "B2u", "allowed_in": "infrared", "gruneisen_parameter": 0.66, "slope_cm-1_per_GPa": 4.5, "kinetic_energy_and_motion": "F 100%"}, {"frequency_cm-1": 217, "symmetry": "B3g", "allowed_in": "Raman", "gruneisen_parameter": 0.71, "slope_cm-1_per_GPa": 5.2, "kinetic_energy_and_motion": "F 100%"}, {"frequency_cm-1": 217, "symmetry": "B2g", "allowed_in": "Raman", "gruneisen_parameter": 0.78, "slope_cm-1_per_GPa": 5.8, "kinetic_energy_and_motion": "F 100%"}, {"frequency_cm-1": 226, "symmetry": "B2u", "allowed_in": "infrared", "gruneisen_parameter": 0.59, "slope_cm-1_per_GPa": 4.5, "kinetic_energy_and_motion": "F 99%"}, {"frequency_cm-1": 226, "symmetry": "B3u", "allowed_in": "infrared", "gruneisen_parameter": 0.5, "slope_cm-1_per_GPa": 3.8, "kinetic_energy_and_motion": "F 99%"}, {"frequency_cm-1": 246, "symmetry": "B2u", "allowed_in": "infrared", "gruneisen_parameter": 0.81, "slope_cm-1_per_GPa": 6.8, "kinetic_energy_and_motion": "F 85%"}, {"frequency_cm-1": 301, "symmetry": "B2g", "allowed_in": "Raman", "gruneisen_parameter": 0.2, "slope_cm-1_per_GPa": 2.1, "kinetic_energy_and_motion": "F 100%"}, {"frequency_cm-1": 312, "symmetry": "B1g", "allowed_in": "Raman", "gruneisen_parameter": 0.12, "slope_cm-1_per_GPa": 1.3, "kinetic_energy_and_motion": "F 100%"}, {"frequency_cm-1": 312, "symmetry": "Ag", "allowed_in": "Raman", "gruneisen_parameter": 0.02, "slope_cm-1_per_GPa": 0.2, "kinetic_energy_and_motion": "F 100%"}, {"frequency_cm-1": 314, "symmetry": "B1u", "allowed_in": "infrared", "gruneisen_parameter": 0.3, "slope_cm-1_per_GPa": 3.2, "kinetic_energy_and_motion": "Al 68%, F 32%"}, {"frequency_cm-1": 340, "symmetry": "B1u", "allowed_in": "infrared", "gruneisen_parameter": 0.19, "slope_cm-1_per_GPa": 2.1, "kinetic_energy_and_motion": "F 79%, Al 21%"}, {"frequency_cm-1": 340, "symmetry": "Au", "allowed_in": "neither Raman nor infrared", "gruneisen_parameter": 0.14, "slope_cm-1_per_GPa": 1.6, "kinetic_energy_and_motion": "F 79%, Al 21%"}, {"frequency_cm-1": 355, "symmetry": "B1g", "allowed_in": "Raman", "gruneisen_parameter": 0.48, "slope_cm-1_per_GPa": 5.8, "kinetic_energy_and_motion": "F 100%"}, {"frequency_cm-1": 363, "symmetry": "B3u", "allowed_in": "infrared", "gruneisen_parameter": -0.06, "slope_cm-1_per_GPa": -0.8, "kinetic_energy_and_motion": "F 80%, Al 19%"}, {"frequency_cm-1": 363, "symmetry": "B2u", "allowed_in": "infrared", "gruneisen_parameter": -0.11, "slope_cm-1_per_GPa": -1.4, "kinetic_energy_and_motion": "F 80%, Al 19%"}, {"frequency_cm-1": 383, "symmetry": "B3g", "allowed_in": "Raman", "gruneisen_parameter": 0.31, "slope_cm-1_per_GPa": 4.0, "kinetic_energy_and_motion": "F 100%; stretches Al–F"}, {"frequency_cm-1": 387, "symmetry": "Ag", "allowed_in": "Raman", "gruneisen_parameter": 0.29, "slope_cm-1_per_GPa": 3.9, "kinetic_energy_and_motion": "F 100%; stretches Al–F"}, {"frequency_cm-1": 403, "symmetry": "B3g", "allowed_in": "Raman", "gruneisen_parameter": 0.55, "slope_cm-1_per_GPa": 7.5, "kinetic_energy_and_motion": "F 100%; stretches Al–F"}, {"frequency_cm-1": 510, "symmetry": "Ag", "allowed_in": "Raman", "gruneisen_parameter": 0.19, "slope_cm-1_per_GPa": 3.4, "kinetic_energy_and_motion": "F 100%; stretches Al–F"}, {"frequency_cm-1": 529, "symmetry": "B2u", "allowed_in": "infrared", "gruneisen_parameter": null, "slope_cm-1_per_GPa": null, "kinetic_energy_and_motion": "Al 85%; stretches Al–F"}, {"frequency_cm-1": 533, "symmetry": "B1u", "allowed_in": "infrared", "gruneisen_parameter": null, "slope_cm-1_per_GPa": null, "kinetic_energy_and_motion": "F 87%; stretches Al–F"}, {"frequency_cm-1": 578, "symmetry": "B3g", "allowed_in": "Raman", "gruneisen_parameter": null, "slope_cm-1_per_GPa": null, "kinetic_energy_and_motion": "F 100%; stretches Al–F"}, {"frequency_cm-1": 606, "symmetry": "B3u", "allowed_in": "infrared", "gruneisen_parameter": 0.24, "slope_cm-1_per_GPa": 4.8, "kinetic_energy_and_motion": "Al 61%, F 39%; stretches Al–F"}, {"frequency_cm-1": 606, "symmetry": "B2u", "allowed_in": "infrared", "gruneisen_parameter": 0.23, "slope_cm-1_per_GPa": 4.7, "kinetic_energy_and_motion": "Al 61%, F 39%; stretches Al–F"}, {"frequency_cm-1": 610, "symmetry": "Au", "allowed_in": "neither Raman nor infrared", "gruneisen_parameter": 0.27, "slope_cm-1_per_GPa": 5.7, "kinetic_energy_and_motion": "Al 61%, F 39%; stretches Al–F"}, {"frequency_cm-1": 610, "symmetry": "B1u", "allowed_in": "infrared", "gruneisen_parameter": 0.31, "slope_cm-1_per_GPa": 6.4, "kinetic_energy_and_motion": "Al 61%, F 39%; stretches Al–F"}], "bulk_modulus_GPa": 29, "percent_change_of_axes_for_1_percent_of_volume": {"a": 0.48, "b": 0.49, "c": 0.03}}, "structure": {"cell": {"a": 8.831, "b": 8.831, "c": 7.456}, "sites": [["Tl", "8g", 0.2494, 0.252, 0.25], ["Al", "4a", 0, 0, 0], ["F", "4c", 0, 0.0042, 0.25], ["F", "8e", 0.203, 0, 0], ["F", "8f", 0, 0.203, 0.5048]], "relaxed_in": "r²SCAN", "starting_structure": "a measured one from the Crystallography Open Database"}, "ground_state": {"method": "r²SCAN", "program": "dft", "energy_above_hull_meV_per_atom": 12, "magnetic_order": "none"}, "notes_on_the_results": {"notes": ["The lines at 6, 34, 35, 46, 52, 529, 533 and 578 cm⁻¹ move too unevenly on the two sides to have a single slope. Squeezing and stretching give Grüneisen parameters of 102.11 and −367.07 at 6 cm⁻¹; 15.73 and 8.42 at 34 cm⁻¹; 14.13 and −9.50 at 35 cm⁻¹; 8.99 and 4.70 at 46 cm⁻¹; 4.02 and −2.85 at 52 cm⁻¹; 0.15 and 0.45 at 529 cm⁻¹; 0.34 and 1.09 at 533 cm⁻¹; 0.19 and 0.51 at 578 cm⁻¹. Any other figure for such a line is the mean of the two sides', and counts as no value.", "The lowest frequency is too near zero to tell whether the crystal would distort, since for such a vibration a real one under 20 cm⁻¹ can't be told from an imaginary one.", "Its harmonic spectrum, by frozen waves, leaves it unsettled whether any mode is imaginary. The lowest came out at 7i cm⁻¹ at the zone-boundary point q = (1, 0, 0).", "The remaining notes are on the crystal's structure and ground state.", "The crystal's relaxation moved far from the starting structure.", "Its volume ends 6% smaller and its cell's b ends 12% shorter than in the measured structure from which it began, which is beyond the usual error.", "The crystal's structure is within 0.1 Å of space group P4/mmm."]}, "run_times": {"this_property": ["r²SCAN relaxation in a fixed cell, 8 runs (16 atoms, 144 k-points): from 9 s (1 step) to 30 s (7 steps) on 16 vCPUs (AMD EPYC), summing to 2.9 min.", "r²SCAN DFPT Γ-point phonons with their ground state, 3 runs (16 atoms, 32 k-points): 17 to 42 s each on 16 vCPUs, summing to 85 s.", "Together these used 69 vCPU-minutes."]}}